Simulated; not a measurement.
{"formula": "Y2Mo3O12", "space_group": "Pba2", "property": "band gap under pressure", "method": {"name": "r²SCAN, from cells of slightly less and more volume with the shape and atoms relaxed, at 0 K", "program": "dft", "known_error": "In our tests of r²SCAN on nine mostly stiff crystals without moments, the gap's dE/d ln V was on average 1.0 eV from the measured one and its dE/dP 7 meV per GPa, though a soft crystal's error per GPa can be many times that."}, "notes": ["The remaining notes are on the crystal's structure and ground state.", "A real form can lie above another if it is made at high pressure or temperature. DFT can also misrank two forms, as r²SCAN puts rutile above anatase, and hcp Co above bcc.", "In a wide-gap oxide of Ti, V, Nb, Ta, Mo or W, the gap in r²SCAN is typically 0 to 15% below the measured edge of absorption, by our tests."], "caution": "Some of these results are doubtful; see the notes after them.", "values": {"gap_slope_with_pressure_meV_per_GPa": 11.0, "gap_slope_with_log_volume_eV": -0.5, "least_direct_gap_slope_with_log_volume_eV": -0.64, "hydrostatic_bulk_modulus_GPa": 45.6}, "structure": {"cell": {"a": 10.319, "b": 10.353, "c": 10.601}, "sites": [["Y", "4c", 0.0067, 0.1876, 0], ["Y", "4c", 0.1878, 0.5038, 0.4744], ["Mo", "4c", 0.0026, 0.7937, 0.38], ["Mo", "4c", 0.205, 0.5119, 0.0936], ["Mo", "4c", 0.2422, 0.7563, 0.7368], ["O", "4c", 0.0065, 0.3726, 0.4284], ["O", "4c", 0.0224, 0.1951, 0.2166], ["O", "4c", 0.1188, 0.1168, 0.4566], ["O", "4c", 0.1141, 0.3854, 0.0278], ["O", "4c", 0.122, 0.8291, 0.8306], ["O", "4c", 0.1279, 0.9945, 0.0476], ["O", "4c", 0.1446, 0.1807, 0.837], ["O", "4c", 0.1546, 0.665, 0.0419], ["O", "4c", 0.1589, 0.8475, 0.4185], ["O", "4c", 0.1695, 0.6421, 0.6363], ["O", "4c", 0.1823, 0.3746, 0.6427], ["O", "4c", 0.1921, 0.5105, 0.2583]], "relaxed_in": "r²SCAN", "starting_structure": "a measured one from the Crystallography Open Database"}, "ground_state": {"method": "r²SCAN", "program": "dft", "energy_above_hull_meV_per_atom": 7, "band_gap_eV": 3.98, "magnetic_order": "none"}, "notes_on_the_results": {"notes": ["With 2% less and more volume (steps of 0.02 in ln V), and the shape and atoms relaxed, the pressure changes by +0.94 and −0.89 GPa, which is a bulk modulus of 45.6 GPa. Each 1% of volume changes a by 0.46%, b by 0.38% and c by 0.16%.", "The r²SCAN gap changes by +8 meV when squeezed and by −12 meV when stretched, so dE/d ln V is −0.50 eV and dE/dP is 11.0 meV per GPa.", "The least direct gap changes by +11 meV when squeezed and by −15 meV when stretched, so its dE/d ln V is −0.64 eV and its dE/dP is 14.0 meV per GPa.", "A slope of under 1 eV in the volume is within the method's error, so even its sign is unsure.", "The remaining notes are on the crystal's structure and ground state.", "The crystal lies 7 meV per atom above another structure of this formula, one built by analogy with a form of Sm₂Mo₃O₁₂, in space group C2/c."]}, "run_times": {"this_property": ["r²SCAN relaxation in a fixed cell, 6 runs (68 atoms, 36 k-points): from 2.3 min (3 steps) to 3.7 min (6 steps) on 16 vCPUs (AMD EPYC), summing to 18 min.", "r²SCAN single point with band energies, 3 runs (68 atoms, 3×3×3 k-mesh, bands at 65 k-points): 2.6 to 2.9 min each on 16 vCPUs (AMD EPYC), summing to 8.1 min.", "Together these used 6.8 vCPU-hours."]}}